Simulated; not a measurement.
{"formula": "Y4AgBiS8", "space_group": "R3m", "property": "band gap", "method": {"name": "HSE06, without phonons or spin–orbit coupling, but for the values that name the coupling", "program": "dft", "known_error": "In our tests on 56 compounds of Tl, Pb or Bi, HSE06 without spin–orbit coupling missed the measured gap by 0.5 eV on average, and was usually too wide."}, "notes": ["HSE06's band edges were sought on its k-mesh, at points where the ground state's bands lie at or near their edges, and where its own levels pointed to a narrower gap. So a place that symmetry doesn't fix is usually taken from those bands, and is only rough.", "The change that spin–orbit coupling makes to the gap is from HSE06 made self-consistent with it.", "In our tests on 16 gaps under 4 eV, HSE06 with the coupling was 0.2 eV narrower than measured on average, and it can be 1 eV narrower in an ionic crystal.", "Coordinates of k are in the reciprocal axes of the conventional cell."], "values": {"band_gap_eV": 2.79, "gap_type": "indirect", "valence_top_at": "near k = (0.09, 0.09, 1.5)", "conduction_bottom_at": "Γ", "least_direct_gap_eV": 2.95, "least_direct_gap_at": "zone-boundary point k = (0, 0, 1.5)", "band_gap_with_spin_orbit_eV": 2.55, "least_direct_gap_with_spin_orbit_eV": 2.6}, "structure": {"cell": {"a": 7.982, "c": 19.795}, "sites": [["Ag", "3a", 0, 0, 0], ["Y", "3a", 0, 0, 0.2557], ["Y", "9b", 0.1708, 0.8292, 0.4626], ["Bi", "3a", 0, 0, 0.6383], ["S", "3a", 0, 0, 0.3885], ["S", "3a", 0, 0, 0.871], ["S", "9b", 0.1599, 0.8401, 0.7172], ["S", "9b", 0.1748, 0.8252, 0.2074]], "relaxed_in": "r²SCAN+rVV10", "starting_structure": "a calculated one from the Alexandria database"}, "ground_state": {"method": "r²SCAN+rVV10", "program": "dft", "energy_above_hull_meV_per_atom": 63, "band_gap_eV": 2.31, "band_gap_with_spin_orbit_eV": 2.12, "magnetic_order": "none"}, "run_times": {"this_property": ["HSE06 single point with band energies, 2 runs (14 atoms): 29 s (16 k-points, bands at 3 k-points) and 45 s (3×3×3 k-mesh, bands at 5 k-points) on 16 vCPUs (AMD EPYC).", "HSE06+SOC single point with band energies (14 atoms, 16 k-points, bands at 3 k-points): 1.9 min on 32 vCPUs (AMD EPYC).", "Together these used 79 vCPU-minutes."]}}